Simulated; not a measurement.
{"formula": "BeS", "space_group": "F-43m", "property": "a calculation that gave no result", "of": {"calculation": "a search for hops corrected by DFT", "settings": {"ion": "S", "by": "interstitial", "charge": 0, "directions": 1}}, "method": {"name": "a search for hops corrected by DFT, for the crystal as relaxed in r²SCAN", "program": "UPET 0.3.1, and the DFT code"}, "notes": ["The remaining notes are on the crystal's structure and ground state.", "The gap in r²SCAN is typically 20 to 30% too narrow, by our tests."], "structure": {"cell": {"a": 4.869}, "sites": [["Be", "4a", 0, 0, 0], ["S", "4c", 0.25, 0.25, 0.25]], "relaxed_in": "r²SCAN", "starting_structure": "a measured one from the Crystallography Open Database"}, "ground_state": {"method": "r²SCAN", "program": "dft", "energy_above_hull_meV_per_atom": 0, "magnetic_order": "none"}, "notes_on_the_results": {"notes": ["No barrier is given for interstitial S in a neutral cell, since DFT didn't settle the saddle in 10 steps from the learned potential's structure. The search ran in the learned potential PET-MAD, in a supercell of 54 atoms that repeats every 10.3 Å, with the crystal's lattice held. The supercell is neutral, but its interstitial may pass charge to the crystal's bands, and a real one may be charged. As the potential relaxes it in this supercell, without DFT, the interstitial is a pair of S atoms 2.02 Å apart that share one S site. Energies are counted from the interstitial's lowest form, and the potential's values, in the same supercell, are in brackets. Those, and the lengths of the hops, come from structures that the potential relaxed and DFT didn't. The hop calculated in r²SCAN is one in which 3 atoms move together, by 1.42, 1.04 and 1.01 Å, with its saddle at 0.74 eV (0.20). DFT's steps broke off before they had settled the saddle at 0.74 eV, so that energy is only the last step's, and is no result. The potential's own energies, on structures that it relaxed and DFT didn't, give 0.20 eV in this supercell. Taken as they stand, DFT's give a path along ⟨110⟩ at 0.74 eV. That figure comes from a run that broke down, so it is no result. For such a defect a potential can be much farther from DFT than for a simple ion in a salt. In the supercell the potential has 0.20 eV for the saddle that limits its own easiest path, and on the same structures, with no atom moved, a second potential, PET-OMat, has 0.17 eV."]}, "run_times": {"this_calculation": ["The learned potential PET-MAD, relaxations and nudged elastic bands for an interstitial's hops (55 atoms, at least 6 paths, minima and saddles relaxed again with 325 atoms): 5.4 min on 16 vCPUs (AMD EPYC).", "The learned potential PET-MAD, finite-difference Hessian to precondition DFT's steps, 2 runs (55 atoms): 35 to 39 s each on 4 vCPUs (AMD EPYC).", "r²SCAN single point, 13 runs (55 atoms, 1 k-point, spin-polarised): 17 to 33 s each on 4 vCPUs (Intel Xeon), summing to 5.2 min.", "Together these used 1.9 vCPU-hours."]}}